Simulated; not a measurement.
{"formula": "Ti7V6", "space_group": "R-3m", "property": "orbital make-up of the electronic states", "method": {"name": "r²SCAN, with Löwdin's projections of the states", "program": "our DFT code", "known_error": "In our tests on 61 crystals, our DFT code and VASP agreed within 0.05 eV on a centre and 1 point on a share nine times in ten, but another choice of orbitals often changes a share by 10 to 60% of itself, and typically moves a centre by 0.1 eV, or by 0.3 for an early metal's d and 0.7 for a metal's p."}, "notes": ["Our DFT code projects the states on free atoms' orbitals, made orthogonal by Löwdin's method, and our own script averages over energy, so counts and shares are approximate.", "A shell's centre is the mean energy of the middle 80% of its filled states, over all its element's atoms, and its marks are the means around their 10% and 90% points. Its count includes its share of the bonds, so a formally empty shell has one too.", "Energies are from the Fermi level, and states are counted down to −17 eV. A shell may have gaps between its marks, so its centre is a mean and needn't be a level. Weight in a distant band can pull a mark far out, and the centre too.", "Densities of states are of both spins, and are converged to about 5%, except beside narrow peaks and in dips. Those at the Fermi level are averaged over about 0.1 eV, so beside a steep edge they take in its tail.", "The rest of the states lies in shells that aren't named, such as most elements' outer s, or in no orbital, as between the atoms. Most metals' empty p shells aren't projected on, so their neighbours' counts and shares take in part of that weight.", "The remaining notes are on the crystal's structure and ground state.", "r²SCAN can give a metal moments that are too large, or that the real one lacks, and can choose the wrong order."], "values": {"filled_shells": {"Ti 3d": {"electrons_per_atom": 2.9, "centre_eV": -1.01, "lower_mark_eV": -2.6, "upper_mark_eV": -0.2}, "V 3d": {"electrons_per_atom": 4.1, "centre_eV": -1.17, "lower_mark_eV": -2.6, "upper_mark_eV": -0.2}}, "states_at_the_fermi_level_per_eV_per_atom": 1.49, "mean_states_per_eV_per_atom_in_ranges_from_the_fermi_level": {"−1.5 to 0 eV": 1.73, "−0.3 to 0 eV": 1.94, "0 to 0.3 eV": 1.39, "0 to 1.5 eV": 1.0}, "shares_at_the_fermi_level_percent": {"Ti 3d": 50, "V 3d": 38, "the rest": 12}, "states_at_the_fermi_level_per_eV_per_atom_of_its_element": {"Ti 3d": 1.38, "V 3d": 1.23}}, "structure": {"cell": {"a": 4.912, "c": 28.962}, "sites": [["Ti", "3a", 0, 0, 0], ["Ti", "6c", 0, 0, 0.1666], ["Ti", "6c", 0, 0, 0.3521], ["Ti", "6c", 0, 0, 0.4569], ["V", "18h", 0.1648, 0.8352, 0.7441]], "relaxed_in": "r²SCAN", "starting_structure": "a calculated one from the Open Quantum Materials Database"}, "ground_state": {"method": "r²SCAN", "program": "our DFT code", "energy_above_hull_meV_per_atom": 152, "magnetic_order": "ferromagnetic"}, "notes_on_the_results": {"notes": ["Within 1.5 eV of the Fermi level the density of states, per eV and atom and averaged over about 0.1 eV, is highest (2.54) at −0.60 eV. It stays above half of that from −0.93 to +0.23 eV. Within 1.5 eV of the Fermi level it is lowest (0.64) at +0.90 eV."]}, "run_times": {"this_property": ["Our DFT code, r²SCAN single point with density of states (13 atoms, 9×9×9 k-mesh, 16×16×16 k-mesh for the density of states, spin-polarised): 3.6 min on 16 vCPUs (Intel Xeon)."]}}